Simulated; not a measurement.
{"formula": "NbRu2Zn", "space_group": "Fm-3m", "property": "Mössbauer parameters", "of": {"nucleus": "99Ru"}, "method": {"name": "r²SCAN", "program": "dft", "known_error": "In our tests its isomer shifts missed 11 measured ones by 0.06 mm/s on average, of a range of 1.9."}, "notes": ["The parameters are for atoms at rest. Velocities are for the γ ray of 89.4 keV.", "The isomer shift is against Ru metal, from the density at the nucleus by a straight line that is fitted to the measured shifts of 11 sites. Four of those are complex ions, which we calculated in salts of our own choice."], "caution": "The crystal's structure or ground state is in some doubt; see the notes after the results.", "values": {"sites": {"Ru": {"isomer_shift_mm_per_s": -0.27, "quadrupole_coupling_mm_per_s": 0}}}, "structure": {"cell": {"a": 6.145}, "sites": [["Nb", "4a", 0, 0, 0], ["Ru", "8c", 0.25, 0.25, 0.25], ["Zn", "4b", 0.5, 0.5, 0.5]], "relaxed_in": "r²SCAN", "starting_structure": "a calculated one from the Open Quantum Materials Database"}, "ground_state": {"method": "r²SCAN", "program": "dft", "energy_above_hull_meV_per_atom": 0, "magnetic_order": "none"}, "notes_on_the_results": {"notes": ["By Löwdin's projections, Ru's d orbitals hold 7.52 electrons. These counts move charge from anions to cations, so they compare only between sites with like neighbours, and to about 0.03 electron.", "The remaining notes are on the crystal's structure and ground state.", "Learned potentials relaxed some other structures of this formula and put them higher, and DFT didn't calculate them, so one may still be lower."]}, "run_times": {"this_property": ["r²SCAN single point with electric field gradients, 2 runs (4 atoms): 12 s (19×19×19 k-mesh) and 22 s (26×26×26 k-mesh) on 4 vCPUs (AMD EPYC).", "r²SCAN single point (4 atoms, 15×15×15 k-mesh): 9 s on 4 vCPUs (AMD EPYC).", "Together these used 2.9 vCPU-minutes."]}}